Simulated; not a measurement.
{"series": "Guests making the same hops into vacancies of amorphous Ni₆₀Nb₄₀, in which only the guest changes", "guest": "Na", "host": "amorphous Ni₆₀Nb₄₀", "what": "One Na atom on a site of Nb or Ni, hopping into a vacancy of that site's element beside it. A real glass needn't diffuse by vacancies, which can close up, above all when it's warm.", "method": "Plane-wave PAW DFT in our DFT code, in neutral cells at the host's own lattice, with a Gaussian smearing of 0.1 eV and no vibrational terms. r²SCAN relaxed the atoms to about 0.025 eV/Å, and ran climbing-image elastic bands to 0.06, at the one k-point (¼, ¼, ¼) and without the program's default test that a top has only one unstable direction. Its energies are single points with a search for lower electronic states, on a shifted 2×2×2 mesh, with a smooth cutoff centred on 510 eV, and are extrapolated to no smearing. PBEsol and RPBE have the same structures, scaled to the host's volume in that functional, with no relaxation or search of their own, so a very low barrier can come out negative. They start from r²SCAN's state, or for a foreign guest from V to Ni afresh, with a moment on it.", "search": "The learned potential PET-MAD-S 1.6 tried 96 random vacancies, each with up to three of its nearest like atoms. 64 stayed open at both ends of a hop with a barrier, and each took its easiest such hop. r²SCAN ran 12 of them for the host's own atom, and these are among those that it confirmed. So they aren't a fair sample of all its sites, and probably favour that atom over a guest. A guest starts from that atom's band. The potential also relaxed three bowed paths for it, and r²SCAN ran the lowest that went another way, if that was about as low. Other neighbours' hops, and the vacancy's way back round the guest, weren't tried.", "definitions": "The substitution energy is that of exchanging a host atom for the guest, with both elements as reservoirs. It and the binding count from any lower state to which the host relaxed once its atom was put back (host_settled_by_eV). A vacancy's formation energy is against its own element too. The binding is positive where the guest makes the vacancy cheaper to form. The barrier is the path's top over its start. The activation over the host's own atom is the guest's barrier, less that atom's on the same hop and less the binding. An element's reference is its crystal, relaxed in each functional: body-centred cubic Na; body-centred cubic Nb; face-centred cubic Ni (μB an atom: 0.7 in r²SCAN, 0.6 in PBEsol, 0.7 in RPBE). A rate is (kT/h) exp(−barrier/kT), with that prefactor assumed, for a guest that is already at the start. It ignores the hop back, and so is no rate of diffusion. Neighbours lie within 0.45 Å of the sum of the two covalent radii. Charges and volumes are Bader's, and are null where the program warned of unstable basins at or beside the guest, and for Be, whose charges proved erratic. Moments are Hirshfeld's, and in a host that is otherwise no magnet a small one on the cell alone may be an artefact. atoms_near lists those within 3.6 Å of the guest, by their x, y and z from it in Å. band is at the one k-point, and gives each image's distance of the guest from its start in Å, and its energy in eV. Of the other bands, an unfinished one was usually stopped as too high, so its top is no saddle, and one to no well ends under 0.05 eV below its top. band's_warnings are the program's own codes. estimated_change_at_a_relaxed_volume_eV comes from the pressures and the bulk modulus, and isn't included in any value.", "lab_check": "This missed its check. In 14 cases in glasses of metals alone, changes between guests in the main method's mean activation over the host's own atom were set against those in measured activation energies of diffusion (Hahn et al., 1987; Dörner and Mehrer, 1991; Sharma et al., 1994; Faupel et al., 2003). They were off by a mean of 0.28 eV, or 99% of their measured size, and 3 of the 6 over 0.3 eV had the right sign. No barrier, binding, substitution energy or vacancy's energy was checked by itself.", "known_errors": "Sites differ, and one guest's barriers in one host scatter by a median 60% of their mean. A missed path leaves a barrier too high. Twice as many bowed paths from another seed moved 48 barriers by a mean of 0.000 eV (0.0% of their mean size). Going from the one k-point to the mesh moved 1309 barriers of voids and vacancies by a mean of 0.05 eV (5% of their mean size), and a 3×3×3 mesh then moved 16 voids' barriers by a mean of 0.02 eV (1% of their mean size). VASP's r²SCAN, on the same structures, differed from 23 barriers by a mean of 0.005 eV (0.5% of their mean size). The test of a top's order left 13 voids' barriers unchanged, 12 of them in metallic glasses. Three more, in trial cells of nitrides, gave no comparison, as the repeat found a lower start. No larger cell was tried.", "the_host": {"cells": "3 periodic cells with no surface, chosen from four or five for a low energy and no strong Bragg peak, though so small a cell can be partly ordered or demixed. Learned potentials quenched them from the melt (NEP89, under 1 GPa, at about 1, 2 and 6 K/ps). The learned PET-MAD-S 1.6 annealed each briefly and kept whichever of 580 or more local disturbances, swaps of unlike atoms among them, lowered it, and r²SCAN relaxed it to about zero stress. Such a glass can still settle further, and a deposited film can be more porous, less pure or crystalline.", "atoms_in_a_cell": {"Nb": 40, "Ni": 60}, "in_r²SCAN_without_spin": {"density_g_cm3": 8.9, "one_cell's_rough_bulk_modulus_GPa": 210, "states_at_the_Fermi_level_per_eV_and_atom": 0.9, "mean_Bader_charges_e": {"Nb": 0.94, "Ni": -0.62}}}, "over_the_hops": {"on_Nb_sites": {"substitution_energy_eV": {"count": 2, "mean": {"r²SCAN": 2.21, "PBEsol": 2.31, "RPBE": 2.16}, "r²SCAN's_range": [2.2, 2.22], "r²SCAN's_standard_error": 0.01, "methods'_agreement_beyond_0.05_eV": {"on_each_member's_sign": {"agree": 2, "disagree": 0}, "on_each_pair's_order": {"agree": 0, "disagree": 0, "too_close_to_tell": 1}}}, "binding_to_the_vacancy_eV": {"count": 1, "mean": {"r²SCAN": -0.06, "PBEsol": -0.07, "RPBE": -0.01}, "methods'_agreement_beyond_0.05_eV": {"on_each_member's_sign": {"agree": 0, "disagree": 0, "too_close_to_tell": 1}}}, "barrier_eV": {"count": 1, "mean": {"r²SCAN": 0.19, "PBEsol": 0.24, "RPBE": 0.21}, "methods'_agreement_beyond_0.05_eV": {"on_each_member's_sign": {"agree": 1, "disagree": 0}}}, "activation_over_the_host's_own_atom_eV": {"count": 1, "mean": {"r²SCAN": -0.51, "PBEsol": -0.53, "RPBE": -0.56}, "methods'_agreement_beyond_0.05_eV": {"on_each_member's_sign": {"agree": 1, "disagree": 0}}}}, "on_Ni_sites": {"substitution_energy_eV": {"count": 2, "mean": {"r²SCAN": 3.24, "PBEsol": 3.4, "RPBE": 3.22}, "r²SCAN's_range": [3.15, 3.33], "r²SCAN's_standard_error": 0.09, "methods'_agreement_beyond_0.05_eV": {"on_each_member's_sign": {"agree": 2, "disagree": 0}, "on_each_pair's_order": {"agree": 1, "disagree": 0}}}, "binding_to_the_vacancy_eV": null, "barrier_eV": null, "activation_over_the_host's_own_atom_eV": null}}, "hops": [{"hop": 1, "cell": 1, "between_sites_of": "Nb", "no_barrier": "From both sites the guest relaxed to within 1 Å of one place, so it makes no hop between them.", "no_binding": "The guest's places with and without the vacancy are 2.6 Å apart, so the difference between two sites would count as binding.", "doubts": ["At the start, the guest lies over 1 Å from its place in the hop of the host's own atom."], "substitution_energy_eV": {"r²SCAN": 2.22, "PBEsol": 2.3, "RPBE": 2.19}, "barrier_of_the_host's_own_atom_eV": {"r²SCAN": 0.83, "PBEsol": 0.89, "RPBE": 0.91}, "vacancy's_formation_energy_with_no_guest_eV": {"r²SCAN": 2.83, "PBEsol": 2.92, "RPBE": 2.54}, "in_r²SCAN": {"with_no_vacancy": {"distance_from_the_site_Å": 0.1, "neighbours": {"Nb": {"count": 8, "shortest_Å": 2.9, "mean_Å": 3.05}, "Ni": {"count": 7, "shortest_Å": 2.77, "mean_Å": 2.91}}, "charge_e": 0.73, "volume_Å³": 7.2, "moment_μB": 0.0}, "at_the_start": {"neighbours": {"Nb": {"count": 4, "shortest_Å": 2.92, "mean_Å": 3.15}, "Ni": {"count": 9, "shortest_Å": 2.62, "mean_Å": 2.81}}, "charge_e": 0.75, "volume_Å³": 7.7, "moment_μB": 0.0, "atoms_near": "Ni -0.93 -2.33 0.76; Ni 0.06 2.65 -0.09; Ni -0.13 -0.52 2.62; Ni 0.37 -2.30 -1.43; Ni 1.62 -1.74 1.47; Ni 0.46 1.54 -2.34; Ni 2.31 1.51 -0.73; Ni -1.92 -1.65 -1.44; Nb -2.08 1.11 -1.72; Nb 2.24 0.86 1.93; Ni -0.37 -0.62 -3.11; Nb 2.27 -0.76 -2.16; Nb -0.82 2.17 2.45; Ni 3.41 -0.52 0.20"}}}, {"hop": 2, "cell": 1, "between_sites_of": "Nb", "barrier_eV": {"r²SCAN": 0.19, "PBEsol": 0.24, "RPBE": 0.21}, "end_over_start_eV": {"r²SCAN": 0.0, "PBEsol": 0.07, "RPBE": 0.05}, "substitution_energy_eV": {"r²SCAN": 2.2, "PBEsol": 2.32, "RPBE": 2.13}, "binding_to_the_vacancy_eV": {"r²SCAN": -0.06, "PBEsol": -0.07, "RPBE": -0.01}, "activation_over_the_host's_own_atom_eV": {"r²SCAN": -0.51, "PBEsol": -0.53, "RPBE": -0.56}, "barrier_of_the_host's_own_atom_eV": {"r²SCAN": 0.77, "PBEsol": 0.83, "RPBE": 0.78}, "vacancy's_formation_energy_with_no_guest_eV": {"r²SCAN": 2.2, "PBEsol": 2.27, "RPBE": 2.02}, "log10_of_the_hop's_rate_per_s": {"100 °C": {"r²SCAN": 10.3, "PBEsol": 9.7, "RPBE": 10.0, "spread": 0.6}, "400 °C": {"r²SCAN": 11.7, "PBEsol": 11.4, "RPBE": 11.6, "spread": 0.3}}, "in_r²SCAN": {"with_no_vacancy": {"distance_from_the_site_Å": 0.2, "neighbours": {"Nb": {"count": 5, "shortest_Å": 2.83, "mean_Å": 3.01}, "Ni": {"count": 11, "shortest_Å": 2.53, "mean_Å": 2.87}}, "charge_e": 0.74, "volume_Å³": 7.0, "moment_μB": 0.0}, "at_the_start": {"neighbours": {"Nb": {"count": 4, "shortest_Å": 2.76, "mean_Å": 3.06}, "Ni": {"count": 11, "shortest_Å": 2.53, "mean_Å": 2.85}}, "charge_e": 0.74, "volume_Å³": 7.2, "moment_μB": 0.0, "atoms_near": "Ni 0.31 -2.00 -1.52; Ni 1.68 0.23 -1.91; Ni 1.48 -0.33 2.26; Ni -0.94 -0.45 2.54; Nb -2.71 0.12 0.53; Ni 2.19 -1.76 -0.16; Ni 0.94 2.75 0.00; Ni -1.48 2.51 -0.16; Ni -2.10 -1.40 -1.48; Ni -0.45 -0.10 -2.95; Nb -0.49 2.14 2.09; Nb 2.95 0.61 0.36; Ni -1.74 -2.24 1.14; Ni -2.28 1.12 -2.00; Nb 0.19 2.41 -2.41"}, "at_the_top": {"neighbours": {"Nb": {"count": 4, "shortest_Å": 2.95, "mean_Å": 3.2}, "Ni": {"count": 7, "shortest_Å": 2.46, "mean_Å": 2.71}}, "charge_e": 0.75, "volume_Å³": 7.6, "moment_μB": 0.0, "atoms_near": "Ni 0.06 -1.27 -2.11; Ni -1.12 0.12 2.24; Ni 2.09 -1.17 -0.88; Ni 1.39 0.82 2.21; Ni -2.08 -1.67 0.81; Ni 1.38 0.91 -2.31; Nb -2.85 0.76 0.09; Nb 2.69 1.32 -0.14; Ni -2.32 -0.69 -1.96; Nb -0.60 2.67 1.55; Ni 0.75 3.31 -0.52; Ni 3.21 -0.84 1.23; Ni 0.71 -3.44 -0.68"}, "moving_most_across_the_top": "the guest", "at_the_end": {"neighbours": {"Nb": {"count": 7, "shortest_Å": 3.22, "mean_Å": 3.4}, "Ni": {"count": 8, "shortest_Å": 2.43, "mean_Å": 2.71}}, "charge_e": 0.75, "volume_Å³": 7.4, "moment_μB": 0.0}, "jump_Å": 2.15, "neighbours_left_behind": 7, "other_atoms_that_moved_over_1_Å": [], "band": [[0.0, 0.0], [0.1, 0.04], [0.5, 0.13], [0.9, 0.17], [1.2, 0.15], [1.7, 0.02], [2.1, -0.05]], "moved_with_spin": false, "rise_in_the_cell's_pressure_from_start_to_top_GPa": 0.5, "estimated_change_at_a_relaxed_volume_eV": {"barrier": 0.02}}}, {"hop": 3, "cell": 2, "between_sites_of": "Ni", "no_barrier": "From both sites the guest relaxed to within 1 Å of one place, so it makes no hop between them.", "no_binding": "The guest's places with and without the vacancy are 2.6 Å apart, so the difference between two sites would count as binding.", "doubts": ["At the start, the guest lies over 1 Å from its place in the hop of the host's own atom."], "substitution_energy_eV": {"r²SCAN": 3.15, "PBEsol": 3.34, "RPBE": 3.11}, "barrier_of_the_host's_own_atom_eV": {"r²SCAN": 0.36, "PBEsol": 0.36, "RPBE": 0.3}, "vacancy's_formation_energy_with_no_guest_eV": {"r²SCAN": 2.02, "PBEsol": 2.16, "RPBE": 1.91}, "in_r²SCAN": {"with_no_vacancy": {"distance_from_the_site_Å": 0.3, "neighbours": {"Nb": {"count": 6, "shortest_Å": 2.69, "mean_Å": 2.92}, "Ni": {"count": 7, "shortest_Å": 2.47, "mean_Å": 2.79}}, "charge_e": 0.7, "volume_Å³": 6.8, "moment_μB": 0.0}, "at_the_start": {"neighbours": {"Nb": {"count": 6, "shortest_Å": 2.84, "mean_Å": 2.98}, "Ni": {"count": 7, "shortest_Å": 2.47, "mean_Å": 2.6}}, "charge_e": 0.71, "volume_Å³": 6.5, "moment_μB": 0.0, "atoms_near": "Ni 2.33 0.29 0.78; Ni -1.63 1.85 -0.54; Ni 0.29 2.40 0.80; Ni 0.72 -1.24 2.19; Ni -0.86 -2.47 0.41; Ni -0.39 -1.81 -1.91; Ni 1.01 2.05 -1.47; Nb 1.75 -2.23 -0.10; Nb -1.84 0.48 2.16; Nb -2.73 -0.74 -0.52; Nb 2.01 -0.36 -2.12; Nb -0.75 0.81 -2.82; Nb 0.55 1.18 3.02"}}}, {"hop": 4, "cell": 3, "between_sites_of": "Ni", "no_barrier": "From both sites the guest relaxed to within 1 Å of one place, so it makes no hop between them.", "no_binding": "The guest's places with and without the vacancy are 2.5 Å apart, so the difference between two sites would count as binding.", "doubts": ["At the start, the guest lies over 1 Å from its place in the hop of the host's own atom."], "substitution_energy_eV": {"r²SCAN": 3.33, "PBEsol": 3.45, "RPBE": 3.34}, "barrier_of_the_host's_own_atom_eV": {"r²SCAN": 0.3, "PBEsol": 0.25, "RPBE": 0.17}, "vacancy's_formation_energy_with_no_guest_eV": {"r²SCAN": 1.45, "PBEsol": 1.59, "RPBE": 1.39}, "in_r²SCAN": {"with_no_vacancy": {"distance_from_the_site_Å": 0.4, "neighbours": {"Nb": {"count": 9, "shortest_Å": 2.66, "mean_Å": 3.1}, "Ni": {"count": 5, "shortest_Å": 2.51, "mean_Å": 2.67}}, "charge_e": 0.7, "volume_Å³": 6.7, "moment_μB": 0.0}, "at_the_start": {"neighbours": {"Nb": {"count": 4, "shortest_Å": 2.63, "mean_Å": 2.86}, "Ni": {"count": 7, "shortest_Å": 2.44, "mean_Å": 2.72}}, "charge_e": 0.72, "volume_Å³": 7.0, "moment_μB": 0.0, "atoms_near": "Ni -1.11 1.29 -1.76; Ni -0.81 -1.30 -2.01; Ni -0.35 1.73 1.95; Nb 1.95 0.34 1.74; Ni -2.55 -0.91 -0.10; Ni 0.77 -2.19 1.46; Nb 1.39 0.12 -2.37; Ni -2.37 1.45 0.69; Nb -1.20 -0.74 2.54; Ni 2.21 2.19 -0.19; Nb -1.05 -2.97 -0.08"}}}], "run_times": ["r²SCAN relaxations and elastic bands in our DFT code, for a hop into a vacancy, 4 runs (99 atoms): 28 to 43 s each on one H200.", "searches for lower electronic states, and single points in r²SCAN, PBEsol and RPBE, in our DFT code, 7 runs (99 to 100 atoms): 40 to 126 s each on one H200.", "a search for paths on the learned potential PET-MAD-S 1.6, 4 runs (99 atoms): 42 to 339 s each on 4 vCPUs (AMD EPYC).", "r²SCAN relaxations and elastic bands in our DFT code, for a hop into a vacancy, 4 runs (99 atoms): 14 to 26 s each on one H100.", "searches for lower electronic states, and single points in r²SCAN, PBEsol and RPBE, in our DFT code, 8 runs (99 to 100 atoms): 42 to 111 s each on one H100.", "r²SCAN relaxations in our DFT code, of a guest on the host's site, 4 runs (100 atoms): 179 to 358 s each on 8 vCPUs (AMD EPYC, AMD EPYC 9755, Intel Xeon).", "r²SCAN relaxation of an element's crystal in our DFT code, 3 runs (1 atoms): 7 to 9 s each on 8 vCPUs (AMD EPYC).", "PBEsol relaxation of an element's crystal in our DFT code, 3 runs (1 atoms): 6 to 7 s each on 8 vCPUs (AMD EPYC).", "RPBE relaxation of an element's crystal in our DFT code, 3 runs (1 atoms): 6 to 8 s each on 8 vCPUs (AMD EPYC)."]}